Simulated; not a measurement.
{"formula": "ZrI3", "space_group": "Pmmn", "property": "relaxed structure and ground state", "method": {"name": "r²SCAN+D4", "program": "dft", "in_general": "The crystal is relaxed with density functional theory in a plane-wave PAW code, using r²SCAN+D4, with spin. That is r²SCAN, a meta-GGA functional, with the D4 correction for dispersion forces. DFT starts from a learned potential's guess (PET-MAD or PET-OMat) where that lies near the starting structure, and from the starting structure too where the guess goes far. A few collinear magnetic orders are tried wherever a moment survives, and the relaxation keeps the starting symmetry unless such an order lowers it. All this is at 0 K, for perfectly ordered crystals, without zero-point energy, spin–orbit coupling or a Hubbard U. D4 adds an attraction between pairs of atoms, whose strength goes by their elements, their numbers of neighbours and their estimated charges, and a term for triples. For many elements the pairs' strength can change abruptly with the number of neighbours, which put steps of up to 40 meV per atom in the energies of their measured crystals as we scaled the cells. Such steps turned up with Be, Na, Mg, K, Ca, Cr, Mn, Fe, Co, Ni, Rb, Sr, Tc, Ru, Pd, In, Sn, Cs, Ba, Eu, Re, Os, Tl and Pb, though seldom with some of them. Smaller ones, of up to about 7 meV per atom, also turned up with some of the other elements, most often Mo and W.", "caveats": ["Spin–orbit coupling, which is left out, may narrow or close this gap. In our tests on 207 iodides, pooled over methods from PBE and r²SCAN to hybrids and G₀W₀, it took 0.2 eV off the gap in the median, and up to 0.5.", "An early structure has it in P6₃/mcm. This is the later one, in Pmmn, with Zr in pairs."]}, "values": {"volume_Å3_per_atom": 39.78, "density_g_per_cm3": 4.93, "formation_energy_eV_per_atom": -1.13, "band_gap_eV": 0.36, "least_direct_gap_eV": 0.48, "magnetic_order": "none"}, "structure": {"origin_choice": 2, "cell": {"a": 6.661, "b": 12.857, "c": 7.431}, "sites": [["Zr", "4f", 0.0182, 0.25, 0.2466], ["I", "2a", 0.25, 0.25, 0.9192], ["I", "2b", 0.25, 0.75, 0.4364], ["I", "4e", 0.25, 0.0861, 0.4108], ["I", "4e", 0.25, 0.5914, 0.9113]], "relaxed_in": "r²SCAN+D4", "starting_structure": "a calculated one from the Materials Project", "before_relaxation": {"space_group": "Pmmn", "origin_choice": 2, "cell": {"a": 6.68, "b": 13.194, "c": 7.6}, "sites": [["Zr", "4f", 0.0178, 0.25, 0.2469], ["I", "2a", 0.25, 0.25, 0.9266], ["I", "2b", 0.25, 0.75, 0.4424], ["I", "4e", 0.25, 0.0904, 0.4076], ["I", "4e", 0.25, 0.595, 0.9081]]}}, "notes_on_the_results": {"notes": ["Relaxed ZrI₃: space group Pmmn, 16 atoms in the primitive cell, 39.78 Å³ per atom, 4.93 g/cm³", "Neighbours: Zr has 6 I (3 at 2.88, 2 at 2.95 and 1 at 2.96 Å) and 2 Zr at 3.09 and 3.57 Å [ZrI₆ octahedron, angles 87 to 94°]. I1 has 2 Zr at 2.88 Å (65° apart). I2 has 2 Zr at 2.96 Å (74° apart). I3 has 2 Zr at 2.88 Å (65° apart). I4 has 2 Zr at 2.95 Å (74° apart).", "The strongest bonds, judged by their lengths, form chains, and the shortest contact between those is I–I at 4.21 Å.", "Formation energy: −1.130 eV per atom, from ω-Zr (space group P6/mmm; r²SCAN+D4 puts this form 13 meV per atom lower than hcp Zr) and solid I₂ (space group Cmce).", "Magnetism: no moments. No lower state came from starting with parallel or opposed spins.", "Band gap (r²SCAN+D4): 0.36 eV, indirect, from the zone-boundary point k = (0.5, 0.5, 0.5) to the zone-boundary point k = (0, 0.5, 0.5). The least direct gap is 0.48 eV, at the zone-boundary point k = (0.5, 0.5, 0.5). Spin–orbit coupling, which is left out, may narrow or close this gap. In our tests on 207 iodides, pooled over methods from PBE and r²SCAN to hybrids and G₀W₀, it took 0.2 eV off the gap in the median, and up to 0.5. Here k is in the reciprocal axes of the conventional cell."]}, "run_times": {"this_calculation": ["The learned potential PET-MAD, first guess at the structure, which DFT may not use (16 atoms): 13 s on 4 vCPUs (AMD EPYC).", "r²SCAN+D4 single point, 5 runs (16 atoms): from 10 s (24 k-points, light settings) to 41 s (18 k-points, spin-polarised) on 4 vCPUs (AMD EPYC), summing to 2.1 min.", "r²SCAN+D4 relaxation, 2 runs (16 atoms): 10 s (64 k-points, 3 steps) and 14 s (36 k-points, 6 steps) on 16 vCPUs (AMD EPYC).", "r²SCAN+D4 single point with band energies, 2 runs (16 atoms, 48 k-points): 18 s (bands at 30 k-points) and 27 s (bands at 72 k-points) on 16 vCPUs (Intel Xeon).", "r²SCAN+D4 single point with band energies (16 atoms, 48 k-points, bands at 10 k-points): 17 s on 4 vCPUs (AMD EPYC).", "Together these used 29 vCPU-minutes."]}}